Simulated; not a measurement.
{"formula": "Ba3In7Sn4", "space_group": "C2/m", "property": "electric field gradients and quadrupole couplings", "method": {"name": "r²SCAN", "program": "dft", "known_error": "In our tests on 74 crystals, 83 quadrupole couplings of various elements lay typically 10% from the measured ones, and within 25% four times in five, though small ones can be far off."}, "notes": ["The gradients are for atoms at rest. Vzz is the tensor's principal value of largest size. A coupling is the size of eQVzz/h, for the isotope's tabulated quadrupole moment Q (Stone, IAEA, INDC(NDS)-0833, 2021). A site's number counts its element's sites in the structure's order.", "Spin–orbit coupling is left out, which can move the gradients at and beside In and Sn. In our tests it moved some heavy elements' by next to nothing, and Bi's in Bi₂Se₃ by over half.", "At Ba1, Ba2, Sn1 and Sn2, a coarser mesh of k-points may change the gradient by up to a quarter, or by 0.04 × 10²¹ V/m² where it is small.", "The remaining notes are on the crystal's structure and ground state.", "r²SCAN puts grey tin, the reference for Sn, about 0.1 eV per atom too far below white tin, the metal (against the real difference in Mehl et al., arXiv:2010.07168). So a metal's formation energy can be about 0.1 eV too high for each Sn atom, as our fit to measured intermetallics also finds, with a wide scatter. That changes its energy above the hull only where elemental Sn is a competing phase."], "caution": "Some of these results are doubtful; see the notes after them.", "values": {"sites": {"Ba1": {"Vzz_1e21_V_per_m2": -0.53, "asymmetry": 0.44, "isotope": "137Ba", "quadrupole_coupling_size_MHz": 3.01, "highest_NQR_line_MHz": 1.55}, "Ba2": {"Vzz_1e21_V_per_m2": -2.22, "asymmetry": 0.92, "isotope": "137Ba", "quadrupole_coupling_size_MHz": 12.6, "highest_NQR_line_MHz": 7.16}, "In1": {"Vzz_1e21_V_per_m2": 5.85, "asymmetry": 0.4, "Vzz_axis": "at 30° to its shortest bond (to Sn)", "isotope": "115In", "quadrupole_coupling_size_MHz": 109, "highest_NQR_line_MHz": 18.0}, "In2": {"Vzz_1e21_V_per_m2": 8.08, "asymmetry": 0.52, "Vzz_axis": "at 88° to its shortest bond (to Sn)", "isotope": "115In", "quadrupole_coupling_size_MHz": 151, "highest_NQR_line_MHz": 24.6}, "In3": {"Vzz_1e21_V_per_m2": -4.7, "asymmetry": 0.4, "Vzz_axis": "along b", "isotope": "115In", "quadrupole_coupling_size_MHz": 87.7, "highest_NQR_line_MHz": 14.4}, "In4": {"Vzz_1e21_V_per_m2": -4.53, "asymmetry": 0.31, "Vzz_axis": "at 28° to its shortest bond (to Sn)", "isotope": "115In", "quadrupole_coupling_size_MHz": 84.5, "highest_NQR_line_MHz": 14.0}, "Sn1": {"Vzz_1e21_V_per_m2": -5.87, "asymmetry": 0.24}, "Sn2": {"Vzz_1e21_V_per_m2": 9.27, "asymmetry": 0.35}}}, "structure": {"cell": {"a": 19.023, "b": 4.88, "c": 11.638, "beta": 126.19}, "sites": [["Ba", "2a", 0, 0, 0], ["Ba", "4i", 0.3149, 0, 0.3135], ["In", "2c", 0, 0, 0.5], ["In", "4i", 0.1537, 0, 0.4331], ["In", "4i", 0.3228, 0, 0.9606], ["In", "4i", 0.4979, 0, 0.6999], ["Sn", "4i", 0.1311, 0, 0.8594], ["Sn", "4i", 0.3456, 0, 0.7197]], "relaxed_in": "r²SCAN", "starting_structure": "a calculated one from the Alexandria database"}, "ground_state": {"method": "r²SCAN", "program": "dft", "energy_above_hull_meV_per_atom": 56, "magnetic_order": "none"}, "notes_on_the_results": {"notes": ["By Löwdin's projections, In1's p orbital along the axis of Vzz holds 0.49 electrons, and the two across it 0.60 each on average; In2's p orbital along the axis of Vzz holds 0.53 electrons, and the two across it 0.64 each on average; In3's p orbital along the axis of Vzz holds 0.68 electrons, and the two across it 0.62 each on average. These counts move charge from anions to cations, so they compare only between sites with like neighbours, and to about 0.03 electron. In our tests an imbalance of under 0.2 electron followed the gradient poorly.", "Where the asymmetry is near 1, Vzz's sign and axis say little."]}, "run_times": {"this_property": ["r²SCAN single point with electric field gradients, 2 runs (14 atoms): 18 s (240 k-points) and 31 s (432 k-points) on 16 vCPUs (AMD EPYC).", "r²SCAN single point (14 atoms, 240 k-points): 34 s on 16 vCPUs (AMD EPYC).", "Together these used 22 vCPU-minutes."]}}